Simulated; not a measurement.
{"formula": "CoPt6Cu", "space_group": "Fm-3m", "property": "orbital make-up of the electronic states", "method": {"name": "r²SCAN, with Löwdin's projections of the states", "program": "our DFT code", "known_error": "In our tests on 61 crystals, our DFT code and VASP agreed within 0.05 eV on a centre and 1 point on a share nine times in ten, but another choice of orbitals often changes a share by 10 to 60% of itself, and typically moves a centre by 0.1 eV, or by 0.3 for an early metal's d and 0.7 for a metal's p."}, "notes": ["Our DFT code projects the states on free atoms' orbitals, made orthogonal by Löwdin's method, and our own script averages over energy, so counts and shares are approximate.", "A shell's centre is the mean energy of the middle 80% of its filled states, over all its element's atoms, and its marks are the means around their 10% and 90% points. Its count includes its share of the bonds, so a formally empty shell has one too.", "Energies are from the Fermi level, and states are counted down to −12 eV. A shell may have gaps between its marks, so its centre is a mean and needn't be a level. Weight in a distant band can pull a mark far out, and the centre too.", "Densities of states are of both spins, and are converged to about 5%, except beside narrow peaks and in dips. Those at the Fermi level are averaged over about 0.1 eV, so beside a steep edge they take in its tail.", "The rest of the states lies in shells that aren't named, such as most elements' outer s, or in no orbital, as between the atoms. Most metals' empty p shells aren't projected on, so their neighbours' counts and shares take in part of that weight.", "These states are calculated without spin–orbit coupling, which would split Pt 5d.", "The remaining notes are on the crystal's structure and ground state.", "r²SCAN puts the magnetic metals Cr, Fe and Co too low in energy beside many of their compounds, so one that has been made can seem unstable, most of all where that element is among its competing phases.", "r²SCAN can give a metal moments that are too large, or that the real one lacks, and can choose the wrong order."], "values": {"filled_shells": {"Co 3d": {"electrons_per_atom": 7.5, "centre_eV": -2.81, "lower_mark_eV": -5.2, "upper_mark_eV": -0.7}, "Pt 5d": {"electrons_per_atom": 9.0, "centre_eV": -3.53, "lower_mark_eV": -6.1, "upper_mark_eV": -0.9}, "Cu 3d": {"electrons_per_atom": 9.7, "centre_eV": -2.2, "lower_mark_eV": -4.0, "upper_mark_eV": -0.8}}, "states_at_the_fermi_level_per_eV_per_atom": 0.84, "mean_states_per_eV_per_atom_in_ranges_from_the_fermi_level": {"−1.5 to 0 eV": 1.33, "−0.3 to 0 eV": 0.81, "0 to 0.3 eV": 0.81, "0 to 1.5 eV": 0.59}, "shares_at_the_fermi_level_percent": {"Pt 5d": 75, "Co 3d": 8, "Cu 3d": 5, "the rest": 12}, "states_at_the_fermi_level_per_eV_per_atom_of_its_element": {"Co 3d": 0.56, "Pt 5d": 0.84, "Cu 3d": 0.32}}, "structure": {"cell": {"a": 7.733}, "sites": [["Co", "4a", 0, 0, 0], ["Pt", "24d", 0, 0.25, 0.25], ["Cu", "4b", 0.5, 0.5, 0.5]], "relaxed_in": "r²SCAN", "starting_structure": "a calculated one, made by putting other elements into a structure from the Materials Project or the Crystallography Open Database and relaxing it with the learned potential PET-OMat"}, "ground_state": {"method": "r²SCAN", "program": "our DFT code", "energy_above_hull_meV_per_atom": 9, "magnetic_order": "ferromagnetic"}, "notes_on_the_results": {"notes": ["Within 1.5 eV of the Fermi level the density of states, per eV and atom and averaged over about 0.1 eV, is highest (1.83) at −1.35 eV. Within 1.5 eV of the Fermi level it is lowest (0.26) at the upper end of that range.", "The remaining notes are on the crystal's structure and ground state.", "The crystal lies 9 meV per atom above another structure of this formula, one from Alexandria in space group P4/mmm."]}, "run_times": {"this_property": ["Our DFT code, r²SCAN single point with density of states (8 atoms, 1,024 k-points, 24×24×24 k-mesh for the density of states, spin-polarised): 62 s on 16 vCPUs (Intel Xeon)."]}}